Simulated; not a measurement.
{"formula": "Cu2Zn3(AsO4)4", "space_group": "P1", "property": "orbital make-up of the electronic states", "method": {"name": "r²SCAN, with Löwdin's projections of the states", "program": "our DFT code", "known_error": "In our tests on 61 crystals, our DFT code and VASP agreed within 0.05 eV on a centre and 1 point on a share nine times in ten, but another choice of orbitals often changes a share by 10 to 60% of itself, and typically moves a centre by 0.1 eV, or by 0.3 for an early metal's d and 0.7 for a metal's p."}, "notes": ["Our DFT code projects the states on free atoms' orbitals, made orthogonal by Löwdin's method, and our own script averages over energy, so counts and shares are approximate.", "A shell's centre is the mean energy of the middle 80% of its filled states, over all its element's atoms, and its marks are the means around their 10% and 90% points. Its count includes its share of the bonds, so a formally empty shell has one too.", "What a shell has below the lowest energy that is counted, as in the 2s bands of N, O and F, is left out, so its count can be short.", "In our tests against measurement (in arXiv:1505.05245 and arXiv:2007.11150), r²SCAN put the d states of Zn and Cd 1.6 to 3.2 eV too high.", "Energies are from the valence-band top, and states are counted down to −12 eV, or −17 for Zn 3d and As 4s. A shell may have gaps between its marks, so its centre is a mean and needn't be a level. Weight in a distant band can pull a mark far out, and the centre too.", "The shares of the highest filled and the lowest empty state are means over any states that are degenerate with them. Those within 0.3 eV can differ, since a flatter band nearby can outweigh that state.", "The rest of the states lies in shells that aren't named, such as most elements' outer s, or in no orbital, as between the atoms. Most metals' empty p shells aren't projected on, so their neighbours' counts and shares take in part of that weight.", "The remaining notes are on the crystal's structure and ground state.", "The gap of an oxide of Zn, Cd, In or tetravalent Sn in r²SCAN is often half the real one."], "caution": "The crystal's structure or ground state is in some doubt; see the notes after the results.", "values": {"filled_shells": {"Cu 3d": {"electrons_per_atom": 9.0, "centre_eV": -2.86, "lower_mark_eV": -5.5, "upper_mark_eV": -1.1}, "Zn 3d": {"electrons_per_atom": 9.9, "centre_eV": -4.16, "lower_mark_eV": -5.4, "upper_mark_eV": -2.2}, "As 4s": {"electrons_per_atom": 0.5, "centre_eV": -8.74, "lower_mark_eV": -9.4, "upper_mark_eV": -5.6}, "As 4p": {"electrons_per_atom": 1.2, "centre_eV": -4.82, "lower_mark_eV": -6.5, "upper_mark_eV": -2.0}, "O 2p": {"electrons_per_atom": 5.0, "centre_eV": -2.76, "lower_mark_eV": -6.5, "upper_mark_eV": -0.5}}, "shares_within_0.3_eV_of_the_valence_band_top_percent": {"O 2p": 89, "Zn 3d": 5, "Cu 3d": 4, "the rest": 2}, "shares_within_0.3_eV_of_the_conduction_band_bottom_percent": {"O 2p": 55, "Cu 3d": 38, "As 4p": 1, "Zn 3d": 1, "the rest": 5}, "shares_of_the_highest_filled_state_percent": {"O 2p": 90, "Zn 3d": 5, "Cu 3d": 3, "the rest": 2}, "shares_of_the_lowest_empty_state_percent": {"O 2p": 52, "Cu 3d": 40, "As 4p": 1, "the rest": 6}}, "structure": {"cell": {"a": 5.305, "b": 6.887, "c": 9.246, "alpha": 81.32, "beta": 79.68, "gamma": 69.6}, "sites": [["Cu", "1a", 0, 0, 0], ["Cu", "1a", 0.5194, -0.0023, 0.5129], ["Zn", "1a", 0.3638, 0.35, 0.8597], ["Zn", "1a", 0.6333, 0.6845, 0.1657], ["Zn", "1a", 0.903, 0.3098, 0.3748], ["As", "1a", 0.076, 0.7764, 0.3211], ["As", "1a", 0.4952, 0.2261, 0.1888], ["As", "1a", 0.5462, 0.783, 0.8317], ["As", "1a", 0.9852, 0.2222, 0.6898], ["O", "1a", 0.1451, 0.3842, 0.7069], ["O", "1a", 0.2003, 0.9958, 0.6166], ["O", "1a", 0.2041, 0.8558, 0.1428], ["O", "1a", 0.2671, 0.3488, 0.0769], ["O", "1a", 0.3784, 0.6871, 0.3775], ["O", "1a", 0.3238, 0.1682, 0.358], ["O", "1a", 0.3104, 0.0201, 0.8887], ["O", "1a", 0.3743, 0.63, 0.8196], ["O", "1a", 0.7015, 0.3597, 0.2039], ["O", "1a", 0.6935, 0.99, 0.1273], ["O", "1a", 0.7052, 0.8612, 0.6652], ["O", "1a", 0.7473, 0.3276, 0.5777], ["O", "1a", 0.7704, 0.6897, 0.9526], ["O", "1a", 0.7965, 0.1612, 0.854], ["O", "1a", 0.8488, -0.0069, 0.3978], ["O", "1a", 0.9184, 0.6073, 0.3087]], "relaxed_in": "r²SCAN", "starting_structure": "a calculated one from the Materials Project"}, "ground_state": {"method": "r²SCAN", "program": "our DFT code", "energy_above_hull_meV_per_atom": 90, "magnetic_order": "none"}, "notes_on_the_results": {"notes": ["The remaining notes are on the crystal's structure and ground state.", "The crystal's relaxation moved far from the starting structure."]}, "run_times": {"this_property": ["Our DFT code, r²SCAN single point with density of states (25 atoms, 120 k-points, 594-point k-mesh for the density of states): 4.5 min on 16 vCPUs (Intel Xeon)."]}}